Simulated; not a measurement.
{"formula": "RbCrP2SeS6", "space_group": "C2", "property": "refractive index and optical absorption", "method": {"name": "r²SCAN+rVV10 by independent particles, moved to HSE06's gap, without excitons, local fields, phonons or spin–orbit coupling", "program": "dft", "known_error": "We have no test on magnets, and in our tests on 54 other crystals with direct gaps over 1.2 eV, it missed the refractive index measured below the gap by 3% on average."}, "notes": ["In a magnet one shift for all transitions is crude, and those within an ion's own shell, which colour many such crystals, are missing.", "HSE06 can open a false gap in a magnetic chalcogenide, pnictide or intermetallic compound of V, Cr, Fe, Co or Ni that is really a metal, or make a real gap far too wide: in one of our tests three times the measured one.", "The onsets share the error of HSE06's gap. In our tests on 44 magnetic insulators of 3d metals, HSE06 missed the measured gap, mostly an edge of absorption, by 0.7 eV on average, and was usually too wide.", "The remaining notes are on the crystal's structure and ground state.", "Without a U, the gap in r²SCAN+rVV10 of a compound with moments on an open d shell can be several times too narrow.", "r²SCAN+rVV10 can choose the wrong magnetic order, or give one to a crystal that really has none."], "values": {"refractive_index_at_long_wavelengths": 2.29, "electronic_permittivity": 5.25, "refractive_index_at_589_nm": 2.42, "refractive_index_at_589_nm_by_polarisation": {"perpendicular to the ab plane": 2.25, "along b": 2.47, "along a": 2.53}, "birefringence_at_long_wavelengths": 0.219, "birefringence_at_589_nm": 0.284, "abbe_number": 13, "onset_of_direct_absorption_at_1_per_μm_eV": 3.15, "onset_above_band_gap_eV": 0.08, "onset_of_direct_absorption_at_10_per_μm_eV": 3.51, "direct_absorption_at_589_nm_per_μm": 0, "efficiency_of_an_ideal_solar_cell_0.5_μm_thick_by_direct_absorption_percent": 3.1}, "structure": {"cell": {"a": 8.735, "b": 9.525, "c": 6.526, "beta": 97.03}, "sites": [["Rb", "2a", 0, 0, 0], ["Cr", "2b", 0, 0.6174, 0.5], ["P", "4c", 0.206, 0.2689, 0.5805], ["Se", "2b", 0, 0.122, 0.5], ["S", "4c", 0.1436, 0.444, 0.7221], ["S", "4c", 0.1556, 0.6465, 0.2207], ["S", "4c", 0.1787, 0.7893, 0.6683]], "relaxed_in": "r²SCAN+rVV10", "starting_structure": "a calculated one from the Open Quantum Materials Database"}, "ground_state": {"method": "r²SCAN+rVV10", "program": "dft", "energy_above_hull_meV_per_atom": 1, "magnetic_order": "antiferromagnetic"}, "notes_on_the_results": {"notes": ["Every transition is moved up by 0.97 eV, which makes the least direct gap 3.10 eV, as in HSE06. The band gap in HSE06 is 3.07 eV, and without phonons nothing is absorbed between the two.", "The transition across r²SCAN+rVV10's least direct gap is weak: its Kane energy 2|p|²/m is 0.04 eV, as a mean over polarisations. The first transition at that point whose mean Kane energy is 1 eV or more lies 1.36 eV higher.", "Some polarisation reaches 1 per μm at 3.11 eV, and at 3.31 eV all of them do, a spread of 0.21 eV. The first polarisation lies at 21° from a and the last at 19° from c, 84° apart.", "Up to 10 eV, the mean ε₂, smoothed by 0.1 eV, has peaks of 5.7 at 4.9 eV, 5.2 at 5.9 eV and 5.7 at 9.4 eV.", "Sunlight (AM1.5G) offers 1.5 mA/cm² above the band gap of 3.07 eV, of which a film 500 nm thick on a mirror, with no reflection at its front, absorbs 1.2. With only the radiative loss of a perfect absorber with that gap, a film's efficiency would be 3.1%."]}, "run_times": {"this_property": ["HSE06 single point with band energies (22 atoms, 16 k-points, bands at 4 k-points, spin-polarised): 52 s on 16 vCPUs (AMD EPYC).", "r²SCAN+rVV10 single point with independent-particle optics (22 atoms, 75 k-points, 194 bands, k·p interpolation between the k-points, spin-polarised): 90 s on 16 vCPUs (AMD EPYC).", "r²SCAN+rVV10 single point with independent-particle optics (22 atoms, 75 k-points, 1 k-point for the optics, 48 empty bands, spin-polarised): 63 s on 16 vCPUs (AMD EPYC).", "Together these used 55 vCPU-minutes."]}}